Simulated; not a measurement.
{"formula": "Au3Ge", "space_group": "Pmm2", "property": "Bader charges", "method": {"name": "r²SCAN, with Bader's analysis of the density", "program": "our DFT code", "known_error": "In our tests on over 100 crystals, our DFT code's and VASP's mean charges of an element differed by 0.01 e in the median, and by about 0.3 e at most, in perchlorates, where our DFT code's match a calculation with all the electrons."}, "notes": ["Sites are numbered by element in the order of the structure's list, and are given only where an element's atoms differ by 0.05 e or more.", "A Bader charge is not an oxidation state: in a salt it's usually smaller, and in an alloy it also counts how the atoms share the space.", "Our own script averages the atoms' charges, and gives any maximum of the density on a bond between two like atoms of a non-metal or metalloid to those atoms.", "Electrons between the atoms, as in an electride, count as an atom's unless the density has a maximum there.", "The values leave out spin–orbit coupling."], "caution": "The crystal's structure or ground state is in some doubt; see the notes after the results.", "structure": {"cell": {"a": 2.946, "b": 4.765, "c": 5.055}, "sites": [["Au", "1a", 0, 0, 0], ["Au", "1b", 0, 0.5, 0.3289], ["Au", "1c", 0.5, 0, 0.5039], ["Ge", "1d", 0.5, 0.5, 0.8281]], "relaxed_in": "r²SCAN", "starting_structure": "a calculated one from the Alexandria database"}, "values": {"mean_charges_e": {"Au": -0.14, "Ge": 0.41}, "charges_of_unlike_sites_e": {"Au1": -0.16, "Au2": -0.16, "Au3": -0.09}, "mean_basin_volumes_Å3": {"Au": 18.5, "Ge": 15.6}}, "ground_state": {"method": "r²SCAN", "program": "our DFT code", "energy_above_hull_meV_per_atom": 149, "magnetic_order": "none"}, "notes_on_the_results": {"notes": ["The remaining notes are on the crystal's structure and ground state.", "Another structure of this formula, one built by analogy in space group Pmmn, lies 21 meV per atom below the crystal."]}, "run_times": {"this_property": ["Our DFT code, r²SCAN single point with Bader charges (4 atoms, 2,880 k-points): 51 s on 4 vCPUs (Intel Xeon)."]}}